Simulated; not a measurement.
{"formula": "YAl3C3", "space_group": "P6_3/mmc", "property": "relaxed structure and formation energy", "method": {"name": "r²SCAN", "program": "dft", "known_error": "On alloys and other crystals with few anions or none in our tests, it missed measured formation enthalpies by 0.05 eV per atom and volumes by 1.5% on average. Its competing phases and elements may have used one too. Put on one zero, their energies agreed within 0.13 meV per atom in nine of ten, but about one magnetic run in fifty ended in another state."}, "notes": ["A learned potential took the relaxation's first steps, and DFT finished it. No distortion of lower symmetry was looked for, except any that an order of spins or orbitals brings, so the crystal may be unstable against one.", "The hull is built from a list of measured and predicted phases of these elements, in the same method. Most of those were relaxed by a learned potential and then loosely by DFT, which in a few left the potential's cell as it was.", "In our tests the cohesive energies of 22 transition metals missed by 0.4 eV per atom on average, and a compound carries its elements' errors in proportion.", "A label such as Al1 counts that element's sites, in the structure's order.", "The formation energy is relative to hcp Y (ferromagnetic in r²SCAN, unlike the real metal; the moments lower that metal by about 40 meV per Y atom), fcc Al and graphite.", "In an intermetallic compound, boride, carbide or silicide of a transition metal, the gap in r²SCAN can be too wide as well as too narrow."], "caution": "Some of these results are doubtful; see the notes after them.", "values": {"formation_energy_eV_per_atom": -0.432, "energy_above_hull_meV_per_atom": 0, "cohesive_energy_eV_per_atom": 5.82, "band_gap_eV": 0.22, "gap_is_direct": false, "least_direct_gap_eV": 1.23, "density_g_per_cm3": 3.91, "volume_Å3_per_atom": 12.5, "magnetic_order": "none", "dimensions_of_bonding": 3, "is_polar": false, "nearest_neighbours_Å": {"Al–C": 1.97, "Y–C": 2.55}, "neighbours": {"Y": "6 C at 2.55 Å, 6 Al at 3.05 Å and 6 Y at 3.42 Å [YC₆ octahedron, angles 84 to 96°]", "Al1": "5 C (3 at 1.97 and 2 at 2.70 Å) [AlC₃ trigonal plane]", "Al2": "4 C (1 at 2.00 and 3 at 2.10 Å), 3 Al at 2.81 Å and 3 Y at 3.05 Å [AlC₄ tetrahedron]", "C1": "5 Al (3 at 1.97 and 2 at 2.00 Å)", "C2": "4 Al (3 at 2.10 and 1 at 2.70 Å) and 3 Y at 2.55 Å"}, "lowest_mixture_of_other_formulas": [{"formula": "Al4C3", "space_group": "R-3m", "share_of_atoms": 0.5, "formation_energy_eV_per_atom": -0.22, "structure_is_from": "the Materials Project"}, {"formula": "Y2Al2C3", "space_group": "R-3m", "share_of_atoms": 0.5, "formation_energy_eV_per_atom": -0.486, "structure_is_from": "our own calculations"}], "energy_above_that_mixture_meV_per_atom": -79}, "structure": {"cell": {"a": 3.421, "c": 17.275}, "sites": [["Y", "2a", 0, 0, 0], ["Al", "2c", "1/3", "2/3", 0.25], ["Al", "4f", "1/3", "2/3", 0.6342], ["C", "2d", "1/3", "2/3", 0.75], ["C", "4f", "1/3", "2/3", 0.0935]], "relaxed_in": "r²SCAN", "before_relaxation": {"source": "a calculated one from the Materials Project", "space_group": "P6_3/mmc", "cell": {"a": 3.417, "c": 17.266}, "sites": [["Y", "2a", 0, 0, 0], ["Al", "2c", "1/3", "2/3", 0.25], ["Al", "4f", "1/3", "2/3", 0.6342], ["C", "2d", "1/3", "2/3", 0.75], ["C", "4f", "1/3", "2/3", 0.0936]]}}, "notes_on_the_results": {"notes": ["With a gap as narrow as this crystal's, r²SCAN can put the wrong valley lowest, as it does in Ge.", "Through its 6 C, Y shares edges with 6 Y and 6 Al, and corners with 12 Al. Through its 5 C, Al1 shares edges with 6 Al, and corners with 6 Y and 6 Al (Al–C–Al 120°). Through its 4 C, Al2 shares edges with 3 Y and 3 Al, and corners with 3 Y and 7 Al (Al–C–Al 109 to 180°).", "Another structure of this formula, one from the Materials Project in space group P6_3mc, is level with the crystal, and has nearly the same volume.", "No moments survive from a start with parallel spins.", "The band gap is indirect, from Γ to M. The least direct gap lies at M."]}, "run_times": {"relaxation_and_ground_state": ["r²SCAN single point, 5 runs (14 atoms): from 4 s (128 k-points, light settings) to 12 s (576 k-points) on 4 vCPUs (AMD EPYC), summing to 41 s.", "r²SCAN relaxation (14 atoms, 162 k-points, 6 steps): 10 s on 4 vCPUs (AMD EPYC).", "r²SCAN single point with band energies (14 atoms, 162 k-points, bands at 97 k-points): 6 s on 16 vCPUs (AMD EPYC).", "r²SCAN single point with band energies (14 atoms, 162 k-points, bands at 8 k-points): 8 s on 4 vCPUs (AMD EPYC).", "Together these used 5.5 vCPU-minutes."]}}